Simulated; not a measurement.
{"material": "amorphous SiO₂/largely crystalline HfO₂ with an oxide layer of 50% Be and 50% Ga", "family": "dipole layers between amorphous silica and largely crystalline hafnia", "design": {"dopant": "Be", "codopant": "Ga", "share": 50}, "added_cations_1e14_per_cm2": {"Be": 3.63, "Ga": 3.63}, "method": "Learned potentials made this structure. NEP89 quenched the two films, and PET-MAD relaxed them, and then, with every mass set to 25 u, melted the middle of the stack at 5000 K, held it at 3200 K for 4.5 ps, cooled it to 1400 K in 9 ps and then to 100 K, and relaxed it. r²SCAN at 500 eV (PAW, Γ point, dipole correction) then relaxed it for up to 12 steps, towards 0.12 eV/Å. Atoms tagged 0 stayed where the potentials put them, and those tagged 2 moved as one body. The undoped stacks' and crystalline oxides' values were calculated beforehand in the DFT code, with the same PAW files. A threshold shift is the vacuum step of a blank, which is the same stack with a layer of HfO₂, less this stack's.", "check_against_measurements": "This method missed its check: for six elements, differences between mean shifts were 0.32 V off, where 0.25 was allowed and predicting no change gives 0.44. That supports a large change's direction, and not its size. The other quantities are unchecked. No measured shift was compared for Be. No measured shift was compared for Ga.", "limits": "There is no silicon channel, gate metal or fixed charge, and the layer was put at the interface by hand. The potentials have no explicit long-range electrostatics. PET-MAD's energies favour large dipoles more than r²SCAN's do, so it probably exaggerates differences between layers. The slab's free faces can set its gap. The melt's height is fixed by an assumed volume for each oxide, which the added thickness mostly repeats.", "note": "This is one small glass. Its step scatters from glass to glass by 0.6 to 1.2 V, depending on the layer, so only the mean of many is a prediction. A state's shares are as the DFT code divides it among the atoms, and another division would give other shares.", "zero_of_the_shifts": "The blank only adds HfO₂ to HfO₂, which should shift nothing, yet its vacuum step lies 0.26 ± 0.05 V from that of the stack with no layer, for an unknown cause. So the zero of these shifts is unsure by about that much, and those from the blank were mostly more negative than the measured ones.", "threshold_shift_of_all_cells_V": {"mean": 0.03, "standard_error": 0.076, "cells": 126, "mean_from_the_stack_with_no_layer": 0.293}, "r2SCAN": {"vacuum_step_hafnia_less_silica_eV": -2.448, "slab_gap_eV": 3.602, "highest_filled_state_shares": {"Si": 0.03, "O": 0.95, "Hf": 0.0, "Ga": 0.02, "Be": 0.0}, "lowest_empty_state_shares": {"Si": 0.02, "O": 0.51, "Hf": 0.27, "Ga": 0.18, "Be": 0.02}, "threshold_shift_V": 0.653, "largest_force_left_eV_per_angstrom": 0.371, "dopants": {"Be": {"effective_coordination_number": 3.13, "oxygen_bond_angstrom": 1.554, "share_of_its_oxygens_on_Si": 0.5, "share_of_its_oxygens_on_Hf": 0.5}, "Ga": {"effective_coordination_number": 4.06, "oxygen_bond_angstrom": 1.881, "share_of_its_oxygens_on_Si": 0.46, "share_of_its_oxygens_on_Hf": 0.62}}, "Si_O_Si_bridges": 41, "oxygens_on_one_Si": 14, "O_O_bonds": 0}, "structure_from_the_learned_potentials": {"cell_angstrom": [10.5, 10.5, 28.0], "elements": "Si O O Si O O Si O O O O O O O O O O O Si Si O Si O O O O Si Si O O Si O O Si Si O Si O Si Si O O O O Si Si O O O O O O O Si Si O O O Si Si Si O O Si O O O Si O O O Si O O O O Hf O O O O Hf O O O O Hf O O O O O O Hf O Hf O O Hf O O O O Hf Hf Hf Hf Hf O Hf Hf Hf Hf O Hf Hf Hf O Hf O O O O Hf O Hf O O O O O O O O O O Hf O O Hf O Hf O O O Ga O O O Be O O Ga O Be Ga O Be O Ga Be O", "tags": "001001101000110110010000100110111011001001111000011011011100100101110101111211211112112222121222212212221121211121221122111221112212122211222112111111111111111111", "positions_angstrom": [[9.808, 4.388, 6.042], [6.827, 3.411, 7.836], [9.931, 2.365, 14.299], [0.954, 9.727, 6.489], [6.502, 7.398, 5.493], [6.178, 4.19, 10.33], [2.976, 4.521, 9.272], [2.878, 5.903, 8.398], [8.65, 7.908, 9.701], [0.759, 0.532, 5.504], [5.803, 4.938, 6.045], [9.678, 7.114, 7.497], [5.576, 5.622, 12.349], [6.672, 4.072, 14.277], [9.866, 4.404, 7.656], [3.61, 8.422, 9.574], [7.954, 1.726, 11.684], [4.779, 7.23, 7.33], [6.358, 0.833, 6.477], [9.311, 1.578, 10.853], [8.28, 4.0, 5.648], [10.03, 7.358, 5.934], [0.396, 3.266, 5.549], [7.738, 0.859, 7.376], [8.229, 5.0, 12.439], [0.888, 8.255, 5.808], [6.811, 3.658, 6.239], [0.293, 1.102, 13.576], [3.727, 7.972, 12.251], [4.859, 0.7, 7.193], [10.306, 4.192, 9.226], [0.478, 7.32, 14.65], [7.037, 6.767, 14.179], [3.263, 0.778, 7.628], [5.784, 3.235, 9.088], [5.016, 6.376, 9.685], [3.914, 7.117, 8.673], [10.159, 9.804, 7.511], [6.865, 5.354, 13.296], [6.037, 6.415, 6.688], [4.265, 3.652, 8.654], [3.278, 3.692, 13.309], [5.622, 1.742, 9.736], [1.44, 3.998, 9.279], [5.068, 5.271, 10.85], [0.844, 1.93, 6.354], [7.196, 6.24, 7.847], [6.655, 10.052, 5.496], [10.175, 5.834, 5.367], [3.593, 1.979, 11.591], [9.634, 5.434, 10.094], [2.39, 1.992, 6.917], [0.007, 10.245, 14.44], [4.268, 1.117, 10.413], [7.415, 8.677, 5.89], [10.401, 1.053, 11.984], [9.739, 2.915, 10.058], [3.185, 0.933, 9.223], [9.21, 0.554, 8.023], [8.287, 7.394, 8.265], [3.343, 2.054, 13.19], [6.299, 2.237, 5.632], [8.869, 8.301, 5.246], [4.473, 8.643, 11.009], [10.222, 1.77, 7.554], [0.305, 5.814, 12.35], [7.765, 9.646, 12.557], [2.604, 4.596, 14.422], [7.6, 8.695, 7.533], [9.107, 0.462, 9.65], [2.43, 9.941, 7.157], [9.396, 5.885, 11.652], [8.517, 3.73, 16.014], [7.262, 1.176, 14.098], [5.083, 3.111, 17.758], [6.341, 9.086, 22.743], [6.768, 4.312, 17.291], [1.246, 10.129, 17.001], [2.843, 9.089, 22.745], [9.769, 0.326, 19.067], [8.498, 8.554, 15.423], [10.469, 8.806, 15.907], [7.789, 3.164, 18.477], [4.588, 6.684, 20.74], [3.508, 4.754, 10.806], [6.564, 7.972, 18.058], [4.586, 2.686, 22.316], [9.84, 6.647, 22.701], [1.09, 9.408, 20.931], [2.84, 3.834, 22.754], [1.669, 7.551, 16.79], [6.337, 1.393, 22.687], [7.135, 1.058, 16.706], [2.84, 0.023, 21.211], [1.082, 1.438, 20.732], [6.342, 0.024, 21.214], [4.586, 1.433, 20.731], [2.876, 0.114, 19.096], [9.841, 0.028, 21.217], [9.841, 9.091, 22.749], [1.091, 4.862, 17.314], [4.591, 9.406, 20.925], [8.09, 1.437, 20.735], [4.592, 7.94, 22.321], [1.109, 1.056, 18.538], [7.991, 1.258, 18.486], [1.087, 2.686, 22.321], [3.273, 4.209, 17.609], [6.335, 3.834, 22.744], [0.964, 6.494, 18.441], [8.243, 6.901, 18.631], [10.482, 3.637, 16.044], [8.093, 7.94, 22.322], [6.547, 5.478, 19.091], [6.338, 5.274, 21.22], [2.838, 5.275, 21.227], [4.905, 6.855, 18.643], [3.78, 8.312, 18.158], [1.09, 7.942, 22.326], [9.838, 1.395, 22.692], [4.854, 5.57, 17.114], [2.663, 2.551, 18.539], [6.262, 0.435, 19.131], [9.84, 5.277, 21.228], [8.093, 6.686, 20.739], [5.803, 0.441, 15.344], [9.771, 5.595, 19.116], [9.844, 7.878, 17.835], [8.091, 4.16, 20.934], [8.094, 9.409, 20.929], [2.902, 5.699, 19.031], [2.84, 6.647, 22.698], [0.952, 4.684, 14.506], [2.836, 1.392, 22.682], [1.089, 4.161, 20.939], [6.343, 6.644, 22.692], [3.08, 9.331, 16.703], [4.594, 10.246, 11.156], [4.585, 4.157, 20.929], [8.088, 2.688, 22.321], [9.837, 3.837, 22.754], [4.474, 1.356, 18.607], [2.912, 3.765, 15.769], [1.086, 6.688, 20.744], [4.268, 0.481, 16.786], [7.711, 8.625, 10.996], [5.74, 8.978, 15.453], [1.868, 1.494, 13.656], [6.011, 8.202, 10.964], [3.444, 7.646, 13.652], [7.716, 6.102, 16.821], [2.957, 6.195, 14.371], [8.041, 2.797, 14.411], [2.943, 8.538, 14.872], [7.572, 0.679, 12.685], [6.893, 7.68, 16.071], [4.455, 1.31, 14.092], [0.518, 6.036, 13.784], [0.121, 2.155, 17.244], [8.181, 8.195, 13.639], [2.021, 7.245, 15.248], [8.809, 7.403, 12.084]]}, "structure_after_r2SCAN": {"cell_angstrom": [10.5, 10.5, 28.0], "elements": "Si O O Si O O Si O O O O O O O O O O O Si Si O Si O O O O Si Si O O Si O O Si Si O Si O Si Si O O O O Si Si O O O O O O O Si Si O O O Si Si Si O O Si O O O Si O O O Si O O O O Hf O O O O Hf O O O O Hf O O O O O O Hf O Hf O O Hf O O O O Hf Hf Hf Hf Hf O Hf Hf Hf Hf O Hf Hf Hf O Hf O O O O Hf O Hf O O O O O O O O O O Hf O O Hf O Hf O O O Ga O O O Be O O Ga O Be Ga O Be O Ga Be O", "tags": "001001101000110110010000100110111011001001111000011011011100100101110101111211211112112222121222212212221121211121221122111221112212122211222112111111111111111111", "positions_angstrom": [[9.808, 4.388, 6.042], [6.827, 3.411, 7.836], [10.127, 2.618, 14.125], [0.954, 9.727, 6.489], [6.502, 7.398, 5.493], [6.175, 4.224, 10.306], [2.98, 4.533, 9.277], [2.878, 5.903, 8.398], [8.752, 7.923, 9.676], [0.759, 0.532, 5.504], [5.803, 4.938, 6.045], [9.678, 7.114, 7.497], [5.67, 5.603, 12.358], [6.683, 4.329, 14.606], [9.866, 4.404, 7.656], [3.519, 8.441, 9.514], [8.004, 1.842, 11.531], [4.779, 7.23, 7.33], [6.358, 0.833, 6.477], [9.371, 1.595, 10.774], [8.28, 4.0, 5.648], [10.03, 7.358, 5.934], [0.396, 3.266, 5.549], [7.738, 0.859, 7.376], [8.287, 4.991, 12.713], [0.888, 8.255, 5.808], [6.811, 3.658, 6.239], [0.444, 1.327, 13.45], [4.214, 7.96, 12.141], [4.859, 0.7, 7.193], [10.291, 4.218, 9.216], [0.742, 7.591, 14.477], [6.911, 6.984, 14.183], [3.263, 0.778, 7.628], [5.789, 3.239, 9.084], [5.05, 6.498, 9.767], [3.914, 7.117, 8.673], [10.159, 9.804, 7.511], [6.856, 5.49, 13.442], [6.037, 6.415, 6.688], [4.265, 3.652, 8.654], [3.541, 3.912, 13.232], [5.628, 1.738, 9.72], [1.428, 4.076, 9.327], [5.099, 5.316, 10.862], [0.844, 1.93, 6.354], [7.196, 6.24, 7.847], [6.655, 10.052, 5.496], [10.175, 5.834, 5.367], [3.648, 2.203, 11.467], [9.456, 5.331, 10.135], [2.39, 1.992, 6.917], [0.164, 10.502, 14.34], [4.236, 1.183, 10.382], [7.415, 8.677, 5.89], [10.488, 1.14, 11.896], [9.814, 2.867, 9.938], [3.152, 0.982, 9.207], [9.21, 0.554, 8.023], [8.287, 7.394, 8.265], [3.482, 2.284, 13.064], [6.299, 2.237, 5.632], [8.869, 8.301, 5.246], [4.541, 8.79, 10.809], [10.222, 1.77, 7.554], [0.185, 6.225, 12.188], [7.761, 9.796, 12.404], [2.798, 4.856, 14.256], [7.6, 8.695, 7.533], [9.108, 0.405, 9.652], [2.43, 9.941, 7.157], [9.238, 5.943, 11.638], [8.86, 4.104, 15.792], [7.469, 1.47, 13.955], [5.253, 3.467, 17.547], [6.564, 9.48, 22.554], [6.96, 4.582, 16.93], [1.459, 10.42, 16.825], [3.066, 9.483, 22.556], [9.977, 0.718, 18.88], [8.677, 8.701, 15.205], [10.654, 9.038, 15.726], [8.027, 3.604, 18.251], [4.811, 7.078, 20.551], [3.532, 4.838, 10.79], [6.784, 8.3, 17.879], [4.809, 3.08, 22.128], [10.062, 7.042, 22.512], [1.313, 9.802, 20.742], [3.063, 4.228, 22.565], [1.906, 7.89, 16.6], [6.56, 1.787, 22.498], [7.306, 1.629, 16.518], [3.063, 0.417, 21.022], [1.305, 1.832, 20.542], [6.565, 0.418, 21.025], [4.809, 1.827, 20.542], [3.103, 0.475, 18.927], [10.064, 0.422, 21.028], [10.064, 9.485, 22.56], [1.281, 5.265, 17.098], [4.814, 9.8, 20.736], [8.313, 1.831, 20.546], [4.814, 8.334, 22.132], [1.33, 1.375, 18.329], [8.22, 1.711, 18.314], [1.31, 3.08, 22.132], [3.456, 4.549, 17.409], [6.558, 4.228, 22.555], [1.171, 6.86, 18.254], [8.434, 7.159, 18.446], [10.81, 3.956, 15.812], [8.316, 8.334, 22.133], [6.72, 5.845, 18.92], [6.561, 5.668, 21.031], [3.061, 5.669, 21.038], [5.104, 7.163, 18.44], [4.047, 8.676, 17.938], [1.313, 8.336, 22.137], [10.061, 1.789, 22.503], [5.024, 5.905, 16.888], [2.873, 2.907, 18.365], [6.499, 0.846, 18.933], [10.063, 5.672, 21.039], [8.316, 7.08, 20.55], [5.992, 0.817, 15.21], [10.007, 5.94, 18.947], [10.041, 8.18, 17.64], [8.314, 4.554, 20.745], [8.317, 9.803, 20.74], [3.118, 6.046, 18.842], [3.063, 7.041, 22.508], [1.16, 4.98, 14.169], [3.059, 1.786, 22.493], [1.312, 4.555, 20.75], [6.566, 7.038, 22.503], [3.298, 9.634, 16.471], [4.331, 10.338, 11.221], [4.808, 4.551, 20.74], [8.311, 3.082, 22.132], [10.06, 4.231, 22.564], [4.683, 1.72, 18.417], [2.899, 3.978, 15.622], [1.309, 7.083, 20.554], [4.446, 0.827, 16.609], [7.716, 8.838, 10.778], [5.99, 9.367, 15.312], [2.011, 1.749, 13.54], [6.042, 8.816, 10.25], [3.787, 7.826, 13.539], [7.905, 6.372, 16.654], [3.23, 6.426, 14.287], [8.268, 3.073, 14.327], [3.219, 8.791, 14.659], [7.659, 0.846, 12.572], [7.032, 7.971, 15.96], [4.624, 1.542, 13.921], [0.662, 6.356, 13.564], [0.387, 2.489, 17.034], [8.076, 8.347, 13.497], [2.261, 7.536, 15.064], [8.371, 7.342, 11.974]]}, "run_times": ["melt and quench of 2 cells with the learned potential PET-MAD, 64 runs (162 atoms): 2,162 to 5,181 s each on 4 vCPUs (AMD EPYC, Intel Xeon).", "r²SCAN relaxation, 127 runs (162 atoms): 99 to 544 s each on 16 vCPUs (AMD EPYC, Intel Xeon).", "HSE06 single point, 4 runs (162 atoms): 390 to 727 s each on 16 vCPUs (AMD EPYC, Intel Xeon)."]}